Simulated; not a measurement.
{"formula": "Rb3YU2Se6", "space_group": "C2/m", "property": "magnetic ordering temperature, exchange couplings and magnons", "method": {"name": "r²SCAN linear response, with a classical Monte Carlo", "program": "The DFT code and UppASD 6.0.2", "known_error": "Our tests had too few crystals with such spins to give its error."}, "notes": ["These values belong to the calculated collinear order, which may well not be the real one, and another order would have others.", "The spins are turned slightly, with all the electrons free to relax, and the energy is mapped on E = −Σ J e·e over pairs of unit vectors, so a positive J favours parallel spins.", "The response is on a k-mesh of 60 points, with 252 empty bands and a smearing of 0.05 eV.", "The Curie–Weiss temperature is much rougher than an ordering temperature, and can have the wrong sign where couplings compete.", "With the same couplings, quantum spins S would have mean-field and Curie–Weiss temperatures (S + 1)/S times as large as these classical ones.", "The remaining notes are on the crystal's structure and ground state.", "A partly filled 5f shell has several states in r²SCAN, and a calculation can end in one that is up to 0.1 eV per atom above the lowest, with another gap and another ranking of the magnetic orders.", "The ground state's moments on uranium are the spins alone, without the orbital moments that spin–orbit coupling brings. The real moments on uranium, and their order, may be quite different, or they may vanish.", "r²SCAN puts the filled 5f levels of uranium too high and the empty ones too low, so the real gap may be much wider than r²SCAN's.", "r²SCAN+rVV10 can choose the wrong magnetic order, or give one to a crystal that really has none."], "caution": "Some of these results are doubtful; see the notes after them.", "values": {"neel_temperature_K": null}, "structure": {"cell": {"a": 7.438, "b": 12.88, "c": 8.289, "beta": 107.41}, "sites": [["Rb", "2a", 0, 0, 0], ["Rb", "4g", 0, 0.3321, 0], ["Y", "2d", 0, 0.5, 0.5], ["U", "4h", 0, 0.1666, 0.5], ["Se", "4i", 0.2412, 0, 0.7017], ["Se", "8j", 0.2301, 0.337, 0.7012]], "relaxed_in": "r²SCAN+rVV10", "starting_structure": "a calculated one from the Alexandria database"}, "ground_state": {"method": "r²SCAN+rVV10", "program": "dft", "energy_above_hull_meV_per_atom": 3, "magnetic_order": "antiferromagnetic"}, "notes_on_the_results": {"notes": ["Because of the f moments of U, none of the figures below is given as a value.", "In this calculation it is an insulator, with a gap of 0.46 eV. That is judged on a k-mesh, between whose points so narrow a gap may close. Its spins are U 3.00 μB, with what they induce around them. Spin–orbit coupling is left out, and the functional describes the f moments of U badly, so what follows may be far from the truth.", "The chief couplings in meV, each with the first atom's number of such neighbours and how their spins lie: U–U +7.83 (3 at 4.29 Å, 33% opposed), +0.04 (6 at 7.44 Å, 67% opposed), +0.01 (4 at 8.29 Å, 75% opposed), +0.35 (3 at 8.59 Å, opposed).", "All of one atom's couplings add up to: U +6.60 meV. In such a sum each counts as positive where it favours this order. The model fades them out between 7 and 14 Å, and each sum is of the faded ones, though the chief couplings are given whole. Pairs that the crystal's symmetry relates have different couplings in this order, which no Heisenberg model on a rigid lattice would give. The couplings are therefore averaged, and then add up to: U +6.80 meV. In the model, parallel spins lie 9.0 meV per spin below this order, with the structure held.", "Cooled in UppASD, the model ends in another collinear order, 9.0 meV per spin below this order. That gain is 72.6% of the cooled state's energy. In that state the U–U pairs at 4.29 Å that are opposed in this order have a mean cosine of +1.00, and the U–U pairs at 8.59 Å that are opposed in this order have a mean cosine of +1.00. That is for the averaged couplings. With those that were calculated, a small turn lowers this order's energy markedly, so a canted state or another order may lie lower.", "In a classical Monte Carlo (UppASD) the cooled state orders at 44 K, against 96 K in mean field. That state isn't the collinear order that was calculated. Couplings from small turns may not hold so far from the calculated order, so they suggest only that turning some spins would lower it. In one direction its order has next to no stiffness, since its layers or chains are hardly coupled or since couplings cancel, and a lone layer or chain of such spins never quite orders. So the Monte Carlo's figure is only an estimate: the temperature at which the order spreads across the finite sample that was simulated, or across one of its layers. Whether and where the real crystal orders would depend on its anisotropy and on quantum fluctuations, which are left out. The Curie–Weiss temperature is +96 K for these classical spins.", "In our tests this response put near neighbours' couplings up to about 4 meV too far in favour of the order that it started from. With couplings as weak as these, that can decide whether the order is stable, and raise its temperature and its magnons' energies and speeds."]}, "run_times": {"this_property": ["r²SCAN single point (24 atoms, 24 k-points, spin-polarised, light settings): 75 s on 16 vCPUs (Intel Xeon).", "r²SCAN single point with exchange couplings (24 atoms, 60 k-points, spin-polarised): 30 min on 32 vCPUs (Intel Xeon).", "UppASD, classical Heisenberg Monte Carlo temperature scan with the model's ground state (4 spins and 120 couplings per cell, supercells of some thousands of spins): 44 s on 16 vCPUs (AMD EPYC).", "Together these used 16 vCPU-hours."]}}